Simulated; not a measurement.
{"formula": "Mn2Ru", "space_group": "Fd-3m", "property": "magnetic moments under pressure", "method": {"name": "r²SCAN, from cells of slightly less and more volume with the shape and atoms relaxed, at 0 K", "program": "dft", "known_error": "In our tests of r²SCAN on three strongly magnetic metals, the net moment's fall with pressure was within 12% of the measured one in two of them, but three times too small in YFe₂, and in 29 crystals whose d ln m/d ln V was 1 or more, another meta-GGA found no magnetic order in half, and typically differed by a factor of two in the rest."}, "notes": ["r²SCAN can give V, Cr or Mn moments that are too large, or that the real metal lacks, and may then make it far too soft. In one test, on ten metals in which a third or more of the atoms were of those elements and had at least 1 μB, three bulk moduli were 24 to 43% below the measured ones, and the rest within 18%.", "The remaining notes are on the crystal's structure and ground state.", "r²SCAN can give a metal moments that are too large, or that the real one lacks, and can choose the wrong order.", "r²SCAN's large moments on Mn made several metals' volumes over 5% too large in our tests."], "caution": "Some of these results are doubtful; see the notes after them.", "structure": {"origin_choice": 2, "cell": {"a": 6.821}, "sites": [["Mn", "16c", 0, 0, 0], ["Ru", "8b", 0.375, 0.375, 0.375]], "relaxed_in": "r²SCAN", "starting_structure": "a calculated one from the Open Quantum Materials Database"}, "values": {"log_moment_slope_with_log_volume": 1.57, "hydrostatic_bulk_modulus_GPa": 117}, "ground_state": {"method": "r²SCAN", "program": "dft", "energy_above_hull_meV_per_atom": 294, "magnetic_order": "antiferromagnetic"}, "notes_on_the_results": {"notes": ["With 2% less and more volume (steps of 0.02 in ln V), and the shape and atoms relaxed, in the same magnetic order, the pressure changes by +2.34 and −2.32 GPa, which is a bulk modulus of 117 GPa.", "The integral of the spin density's size, which is 2.38 μB per atom, changes by −3.34% when squeezed and by +2.94% when stretched, so d ln m/d ln V is 1.57.", "Its elastic constants didn't settle whether the structure is mechanically stable, and these results are for it with its symmetry kept.", "The remaining notes are on the crystal's structure and ground state.", "Another structure of this formula, one from OQMD in space group P6_3/mmc, lies 72 meV per atom below the crystal.", "In its magnetic order, a distortion strains the crystal by up to 0.6% and shifts atoms by up to 0.06 Å, which is averaged out in the structure that is given."]}, "run_times": {"this_property": ["r²SCAN relaxation in a fixed cell, 5 runs (12 atoms, 500 k-points, spin-polarised): from 22 s (1 step) to 61 s (2 steps) on 16 vCPUs (Intel Xeon), summing to 3.9 min."]}}